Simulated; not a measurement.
{"formula": "CaPd2", "space_group": "Fd-3m", "property": "shifts of the vibrations at Γ with pressure", "method": {"name": "harmonic modes at Γ, from force constants by perturbation theory in r²SCAN, in cells with 2% less and more volume, with the shape and atoms relaxed", "program": "The DFT code, with our own scripts for the modes and their slopes", "known_error": "In our only test on a metal, Sb, the slope was nearly twice the measured one, while in 14 insulators without moments, half of 62 measured slopes, all under 10 cm⁻¹ per GPa, were met within 0.4."}, "notes": ["A Grüneisen parameter is −d ln ν/d ln V, and a slope is that times the frequency over the bulk modulus, both at zero pressure and 0 K.", "In our tests, two codes' Grüneisen parameters differed by up to 0.15 for lines above 170 cm⁻¹, and mostly by up to 0.4 for those from 90 to 150, and none under 90 was compared. For a line near 90 cm⁻¹ that pressure softens fast, they were −5.9 and −4.4.", "In our tests on 20 non-magnetic metals in r²SCAN, 1.5 times the k-points along each axis changed the highest line's Grüneisen parameter by 3% or less in 18, and by 10 and 14% in the other two.", "The k-points can move a metal's low modes far: in our tests a denser mesh raised one by half in one metal, and made a large imaginary one real in another."], "caution": "Some of these results are doubtful; see the notes after them.", "structure": {"origin_choice": 2, "cell": {"a": 7.668}, "sites": [["Ca", "8a", 0.125, 0.125, 0.125], ["Pd", "16d", 0.5, 0.5, 0.5]], "relaxed_in": "r²SCAN", "starting_structure": "a calculated one from the Materials Project"}, "values": {"highest_mode_slope_cm-1_per_GPa": 5.8, "highest_mode_gruneisen_parameter": 2.39, "least_gruneisen_parameter_of_modes_from_50_cm-1": -0.1, "modes": [{"frequency_cm-1": 65, "symmetry": "T2u", "allowed_in": "neither Raman nor infrared", "gruneisen_parameter": -0.1, "slope_cm-1_per_GPa": -0.1, "kinetic_energy_and_motion": "Pd 100%"}, {"frequency_cm-1": 125, "symmetry": "T1u", "allowed_in": "infrared", "gruneisen_parameter": 2.6, "slope_cm-1_per_GPa": 3.1, "kinetic_energy_and_motion": "Ca 79%, Pd 21%"}, {"frequency_cm-1": 144, "symmetry": "Eu", "allowed_in": "neither Raman nor infrared", "gruneisen_parameter": 2.2, "slope_cm-1_per_GPa": 3.1, "kinetic_energy_and_motion": "Pd 100%"}, {"frequency_cm-1": 190, "symmetry": "T1u", "allowed_in": "infrared", "gruneisen_parameter": 2.38, "slope_cm-1_per_GPa": 4.3, "kinetic_energy_and_motion": "Pd 95%"}, {"frequency_cm-1": 200, "symmetry": "T2g", "allowed_in": "Raman", "gruneisen_parameter": 1.25, "slope_cm-1_per_GPa": 2.4, "kinetic_energy_and_motion": "Ca 100%"}, {"frequency_cm-1": 252, "symmetry": "A2u", "allowed_in": "neither Raman nor infrared", "gruneisen_parameter": 2.39, "slope_cm-1_per_GPa": 5.8, "kinetic_energy_and_motion": "Pd 100%"}], "bulk_modulus_GPa": 104}, "ground_state": {"method": "r²SCAN", "program": "dft", "energy_above_hull_meV_per_atom": 0, "magnetic_order": "none"}, "notes_on_the_results": {"notes": ["If it's really a metal, free electrons largely hide the infrared lines.", "A separate calculation of its harmonic spectrum, by frozen waves, found no imaginary mode at its own wavevectors.", "The remaining notes are on the crystal's structure and ground state.", "Learned potentials relaxed some other structures of this formula and put them higher, and DFT didn't calculate them, so one may still be lower."]}, "run_times": {"this_property": ["r²SCAN relaxation in a fixed cell, 3 runs (6 atoms, 9×9×9 k-mesh, 1 step): 8 s each on 4 vCPUs (AMD EPYC), summing to 24 s.", "r²SCAN DFPT Γ-point phonons with their ground state, 3 runs (6 atoms, 9×9×9 k-mesh): 1.8 to 2.1 min each on 16 vCPUs (AMD EPYC), summing to 5.8 min.", "Together these used 95 vCPU-minutes."]}}